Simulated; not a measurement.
{"formula": "La2MgNiBi", "space_group": "P4/mmm", "property": "Bader charges", "method": {"name": "r²SCAN+rVV10, with Bader's analysis of the density", "program": "our DFT code", "known_error": "In our tests on over 100 crystals, our DFT code's and VASP's mean charges of an element differed by 0.01 e in the median, and by about 0.3 e at most, in perchlorates, where our DFT code's match a calculation with all the electrons."}, "notes": ["A Bader charge is not an oxidation state: in a salt it's usually smaller, and in an alloy it also counts how the atoms share the space.", "Our own script averages the atoms' charges, and gives any maximum of the density on a bond between two like atoms of a non-metal or metalloid to those atoms.", "Electrons between the atoms, as in an electride, count as an atom's unless the density has a maximum there.", "The values leave out spin–orbit coupling."], "structure": {"cell": {"a": 5.29, "c": 4.937}, "sites": [["La", "2e", 0, 0.5, 0.5], ["Mg", "1a", 0, 0, 0], ["Ni", "1b", 0, 0, 0.5], ["Bi", "1c", 0.5, 0.5, 0]], "relaxed_in": "r²SCAN+rVV10", "starting_structure": "a calculated one from the Alexandria database"}, "values": {"mean_charges_e": {"La": 1.22, "Mg": 1.35, "Ni": -2.11, "Bi": -1.69}, "mean_basin_volumes_Å3": {"La": 25.3, "Mg": 9.7, "Ni": 28.7, "Bi": 49.3}}, "ground_state": {"method": "r²SCAN+rVV10", "program": "our DFT code", "energy_above_hull_meV_per_atom": 81, "magnetic_order": "none"}, "run_times": {"this_property": ["Our DFT code, r²SCAN+rVV10 single point with Bader charges (5 atoms, 640 k-points): 28 s on 4 vCPUs (Intel Xeon)."]}}